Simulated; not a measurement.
{"formula": "Co3S4", "space_group": "Fd-3m", "property": "relaxed structure and ground state", "method": {"name": "optB86b-vdW", "program": "VASP 6.6.1", "in_general": "The crystal is relaxed with density functional theory in VASP, a plane-wave PAW code, using optB86b-vdW, a nonlocal van der Waals functional, with spin. DFT starts from a learned potential's guess (PET-MAD or PET-OMat) where that lies near the starting structure, and from the starting structure too where the guess goes far. A few collinear magnetic orders are tried wherever a moment survives, and the relaxation keeps the starting symmetry unless such an order lowers it. All this is at 0 K, for perfectly ordered crystals, without zero-point energy, spin–orbit coupling or a Hubbard U. VASP gives the energies, forces and stresses, and our own optimiser moves the atoms and the cell, with the stress corrected for the finite cutoff."}, "structure": {"origin_choice": 2, "cell": {"a": 9.246}, "sites": [["Co", "8a", 0.125, 0.125, 0.125], ["Co", "16d", 0.5, 0.5, 0.5], ["S", "32e", 0.257, 0.257, 0.257]], "relaxed_in": "optB86b-vdW", "starting_structure": "a measured one from the Crystallography Open Database", "before_relaxation": {"space_group": "Fd-3m", "origin_choice": 2, "cell": {"a": 9.401}, "sites": [["Co", "8a", 0.125, 0.125, 0.125], ["Co", "16d", 0.5, 0.5, 0.5], ["S", "32e", 0.26, 0.26, 0.26]]}}, "values": {"volume_Å3_per_atom": 14.12, "density_g_per_cm3": 5.13, "formation_energy_eV_per_atom": -0.532, "band_gap_eV": 0.0, "magnetic_order": "none"}, "measured": ["Measured at an unlisted temperature: a = 9.401 Å (Lundqvist and Westgren, Zeitschrift für anorganische und allgemeine Chemie, 1938; COD 1011005). Cells that old were often given in kX units, and so may be 0.2% too short. The relaxed volume is 4.9% smaller. In the measured cell, the relaxed fractional coordinates put every atom within 0.05 Å of its measured place."], "notes_on_the_results": {"notes": ["Relaxed Co₃S₄: space group Fd-3m, 14 atoms in the primitive cell, 14.12 Å³ per atom, 5.13 g/cm³", "Neighbours: Co1 has 4 S at 2.11 Å [CoS₄ tetrahedron]. Co2 has 6 S at 2.25 Å [CoS₆ octahedron, angles 87 to 93°]. S has 4 Co (1 at 2.11 and 3 at 2.25 Å). The shortest Co–Co distance is 3.27 Å.", "Formation energy: −0.532 eV per atom, from ferromagnetic hcp Co (space group P6_3/mmc) and orthorhombic S₈ (space group Fddd).", "Magnetism: no moments. Weak ones appear on a coarse mesh of k-points, but not on the finest.", "Band gap (optB86b-vdW): none, so it is a metal. The density of states at the Fermi level, averaged over about 0.1 eV, is 0.78 per eV per atom."]}, "run_times": {"this_calculation": ["VASP, optB86b-vdW single point, 39 runs (14 atoms): from 36 s (5×5×5 k-mesh, light settings) to 6.2 min (5×5×5 k-mesh, spin-polarised, light settings) on 16 vCPUs, summing to 1.7 h.", "VASP, optB86b-vdW single point, 5 runs (28 atoms, 64 k-points, spin-polarised, light settings): 3.5 to 8.9 min each on 32 vCPUs, summing to 31 min.", "The learned potential PET-OMat, finite-difference Hessian to precondition DFT's relaxation, 7 runs (14 atoms): 9 to 10 s each on 4 vCPUs (AMD EPYC), summing to 67 s.", "VASP, optB86b-vdW relaxation, 7 runs (14 atoms, 5×5×5 k-mesh): from 2.9 min (3 steps) to 16 min (spin-polarised, 8 steps) on 16 vCPUs (AMD EPYC), summing to 61 min.", "VASP, optB86b-vdW single point with band energies (14 atoms, 6×6×6 k-mesh, bands at 29 k-points): 3.5 min on 16 vCPUs (AMD EPYC).", "Together these used 61 vCPU-hours."]}}